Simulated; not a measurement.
{"formula": "Ti3TaN4", "space_group": "Pm-3m", "property": "vacancy", "of": {"defect": "Ta vacancy", "charge": 0}, "method": {"name": "r²SCAN supercell, relaxed in a fixed cell", "program": "dft", "known_error": "In 25 pure metals the vacancy's energy was 0.3 eV from the measured one on average and up to 1.1 eV off; no alloy or metallic compound was checked, and of magnetic compounds only two oxides, whose O vacancies were 0.3 and 0.9 eV too high."}, "notes": ["It is in a supercell of 72 atoms that repeats every 9.6 Å.", "In the compound the chemical potential of Ta is at most its element's, and wherever it is lower, the vacancy costs less by as much.", "The values leave out spin–orbit coupling."], "structure": {"cell": {"a": 4.28}, "sites": [["Ti", "3c", 0, 0.5, 0.5], ["Ta", "1a", 0, 0, 0], ["N", "1b", 0.5, 0.5, 0.5], ["N", "3d", 0.5, 0, 0]], "relaxed_in": "r²SCAN", "starting_structure": "an ordered model of a disordered alloy, made by putting other elements into a structure from the Materials Project or the Crystallography Open Database and relaxing it with the learned potential PET-OMat"}, "values": {"formation_energy_with_its_atom_put_in_its_element_eV": 0.89, "the_same_with_no_atom_moved_eV": 2.02, "element_as": "bcc Ta (space group Im-3m)", "change_of_net_moment_muB": 0.0}, "ground_state": {"method": "r²SCAN", "program": "dft", "energy_above_hull_meV_per_atom": 64, "magnetic_order": "none"}, "notes_on_the_results": {"notes": ["Relaxing moves the nearest atoms: 6 N by 0.05 Å outwards on average.", "The final run's finer k-points raised the vacancy's energy by 0.10 eV, which is included. A learned potential (PET-OMat) gave DFT its first guess, and found no other low minimum by pushing the atoms around this vacancy."]}, "run_times": {"this_property": ["The learned potential PET-OMat, relaxations of a supercell with a vacancy (71 atoms, 1 defect position): 1.7 min on 16 vCPUs (AMD EPYC).", "r²SCAN relaxation in a fixed cell, 2 runs (3×3×3 k-mesh): 20 s (72 atoms, 5 steps) and 24 s (71 atoms, 7 steps) on 16 vCPUs (AMD EPYC).", "r²SCAN single point, 5 runs: from 17 s (71 atoms, 3×3×3 k-mesh) to 70 s (71 atoms, 6×6×6 k-mesh) on 16 vCPUs (AMD EPYC), summing to 2.6 min.", "r²SCAN single point (8 atoms, 243 k-points): 11 s on 4 vCPUs (AMD EPYC).", "Together these used 82 vCPU-minutes.", "Its runs, timed or not, include those on the perfect crystal, but not any shared ones behind its element's energy."]}}